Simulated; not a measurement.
{"formula": "Sr2SnO4", "space_group": "Cmce", "property": "point defect", "of": {"defect": "Cl on O's site", "site": ["O", "8f", 0, 0.1628, 0.0466]}, "method": {"name": "HSE06 supercell at one k-point, with the atoms held where r²SCAN left them after a search in PBEsol, and corrected for its size", "program": "VASP 6.6.1, with our DFT code for the band gap and the permittivities, and pydefect 0.10.1 for the correction", "known_error": "Twenty donors' levels were 0.13 eV from measured ones on average, but the eight deeper than 0.1 eV were 0.3 off and the worst 1.2."}, "notes": ["VASP then ran HSE06 on three of the defect's structures and on the perfect cell, with the atoms held. Those are the states that were stable in r²SCAN or might become so, and the hybrid hasn't tested any other charge. The valence-band top is the perfect cell's highest level, moved by r²SCAN's step from its k-point to the true top, and the gap of 4.6 eV is HSE06's by our DFT code. These values leave out spin–orbit coupling, which hardly changes the ground state's gap.", "Only the nearest neighbours are listed, so longer bonds may be left out.", "The remaining notes are on the crystal's structure and ground state.", "The gap in r²SCAN is typically 20 to 30% too narrow, by our tests."], "caution": "Some of these results are doubtful; see the notes after them.", "structure": {"cell": {"a": 5.719, "b": 12.534, "c": 5.806}, "sites": [["Sr", "8f", 0, 0.1469, 0.4873], ["Sn", "4a", 0, 0, 0], ["O", "8e", 0.25, 0.4834, 0.25], ["O", "8f", 0, 0.1628, 0.0466]], "relaxed_in": "r²SCAN", "starting_structure": "a calculated one from the Materials Project"}, "values": {"host_band_gap_eV": 4.61, "stable_charges": null, "transition_levels": [{"charges": "+1/-1", "above_valence_band_eV": null, "below_conduction_band_eV": null}]}, "ground_state": {"method": "r²SCAN", "program": "our DFT code", "energy_above_hull_meV_per_atom": 0, "magnetic_order": "none"}, "notes_on_the_results": {"notes": ["Charges from +1 to −1 were calculated, in a supercell of 84 atoms whose images lie 11.6 Å apart. There, at one mean-value k-point, away from Γ, VASP relaxed ten defect structures with PBEsol, and then, with r²SCAN, the best at each charge that the defect held. A relaxation stops, often at its first step in the second functional, once it is predicted to gain under 4 meV more in the first or 8 meV in the second, and that gain is counted. One that runs out of steps may have up to 50 meV left. The size correction (after Kumagai and Oba) uses a static permittivity of 11 to 28 by axis. Of two sites it is on the one that is lowest at a charge of +1, by 1.44 eV in PBEsol. Its other charges were started only there, and on another site its levels may differ.", "As the Fermi level rises through the gap, the defect's charge seems to go from +1 to −1. (+1/−1) isn't settled: at a charge of 0, the study in r²SCAN, with self-interaction taken out, traps its electron, and the hybrid binds it less than that study does, and by under 0.6 eV if at all, on a structure from that study. Whatever that state's energy, the charges +1 and −1 cross 4.43 eV above the valence-band top and 0.17 eV below the conduction-band bottom, so the donor level is at least that deep. The charge of −1 may not be stable at all, since the state at a charge of 0 may lie lower.", "Counting from the valence-band top, the study from r²SCAN's energies, in the same gap, has (+1/0) at 4.29 eV; (0/−1) unsettled at 4.50 eV. That study's energy at a charge of 0 isn't plain r²SCAN's, whose self-interaction tends to spread a carrier. The trapped electron's energy is taken from its orbital, as calculated in the same structure without that carrier. Not all of that study's levels are settled.", "At a charge of +1, it has 1 Sn at 2.55 Å, 5 Sr at 2.62 to 3.36 Å and 2 O at 3.00 Å, where O had 1 Sn at 2.06 Å, 5 Sr at 2.41 to 3.25 Å and 2 O at 2.89 Å. At a charge of −1, it has 5 Sr at 2.65 to 3.09 Å, 3 O at 2.94 to 3.00 Å and 1 Sn at 3.12 Å, where O had 1 Sn at 2.06 Å, 5 Sr at 2.41 to 3.25 Å and 3 O at 2.90 Å, and one O atom has moved 1.6 Å away from the defect's site.", "With self-interaction taken out, the study in r²SCAN traps an electron 0.31 eV from the conduction-band bottom, at a charge of 0. Methods can differ by half an eV or more on such a carrier, even on one structure.", "At a charge of −1 the extra electrons spread widely from each of the search's usual starting structures that settled in PBEsol, whose conduction band lies too low. So four distorted starting structures were relaxed again at a k-point where that band lies 0.44 eV higher. The lowest structure that kept those electrons localised was relaxed in r²SCAN at the usual k-point, and kept them there too.", "These further numbers aren't settled. A state at a charge of 0 isn't counted, since a carrier is bound less than in r²SCAN with its self-interaction taken out. If it is counted, then by HSE06's own states, at +1, 0 and −1, (+1/0) lies 0.16 eV inside the conduction band.", "HSE06 often makes so wide a gap too narrow, by a few tenths of an eV or, in the widest, by over 2 eV, so levels may lie further from one edge or both than is given, and one just inside the true gap may be missed.", "Another form of this crystal is 1 meV per atom lower, so this one may be unstable to a distortion that this supercell can't hold."]}, "run_times": {"this_property": ["Our DFT code, r²SCAN single point (14 atoms, 48 k-points): 7 s on 4 vCPUs (AMD EPYC).", "Our DFT code, HSE06 single point with band energies (14 atoms, 36 k-points, bands at 1 k-point): 25 s on 16 vCPUs (AMD EPYC).", "Our DFT code, r²SCAN single point with band energies (14 atoms, 90 k-points, bands at 4 k-points): 12 s on 4 vCPUs (AMD EPYC).", "Our DFT code, r²SCAN DFPT Γ-point phonons, permittivity and Born charges with their ground state (14 atoms, 48 k-points, further k-points of its own for the field's response): 28 s on 16 vCPUs (AMD EPYC).", "pydefect, finite-size charge corrections, 15 runs: 2 to 4 s each on 4 vCPUs (AMD EPYC), summing to 36 s.", "Its runs, timed or not, include those on the perfect crystal, and the semilocal search for the defect's structures."]}}